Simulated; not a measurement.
{"series": "Permittivity and gap: perovskite ATiO₃ with 2 interstitial H and 1 A vacancy in 8 formula units, in the lowest arrangement found, stress-free", "what_changes": "A", "about": "These values are gathered from the members' own records, and the series may have further members that aren't given here. A pair of members is compared in the methods that have both. The methods disagree on it if two put it in opposite orders, each by more than any stated margin, and it's otherwise too close to tell if one is within that margin. Signs are counted likewise. A percentage is null where the mean size is within the margin. Agreement between methods doesn't show that they're right.", "quantities": [{"quantity": "1000 over the mean static permittivity", "methods_and_checks": [{"for": ["Ba"], "about": "DFT in VASP at 0 K, in small ordered cells, from structures that the learned potential PET-MAD proposed. Each functional has its own relaxations. A ferroelectric cell's permittivity is that of one frozen domain. So a dopant or strain that makes it more polar can lower it here, and yet raise it at room temperature, by bringing the Curie point nearer. No such permittivity has a check against measurements. Of the checks against measurements that bear on such cells, r²SCAN+rVV10 passed 2 and missed 3, as the members' records say. It missed the check of changes with doping and alloying. A doped cell is one arrangement in one shape of cell, either of which can decide the sign of a change."}, {"for": ["Ca"], "about": "DFT in VASP at 0 K, in small ordered cells, from structures that the learned potential PET-MAD proposed. Each functional has its own relaxations. A ferroelectric cell's permittivity is that of one frozen domain. So a dopant or strain that makes it more polar can lower it here, and yet raise it at room temperature, by bringing the Curie point nearer. No such permittivity has a check against measurements. Of the checks against measurements that bear on such cells, r²SCAN+rVV10 passed 2 and missed 3, as the members' records say. It missed the check of changes with doping and alloying. A doped cell is one arrangement in one shape of cell, either of which can decide the sign of a change. Undoped CaTiO₃'s permittivity in r²SCAN+rVV10 is about 290 to 590 along its axes, against a measured 170 at room temperature (quoted by Železný and others)."}, {"for": ["Sr"], "about": "DFT in VASP at 0 K, in small ordered cells, from structures that the learned potential PET-MAD proposed. Each functional has its own relaxations. A ferroelectric cell's permittivity is that of one frozen domain. So a dopant or strain that makes it more polar can lower it here, and yet raise it at room temperature, by bringing the Curie point nearer. No such permittivity has a check against measurements. Of the checks against measurements that bear on such cells, r²SCAN+rVV10 passed 2 and missed 3, as the members' records say. It missed the check of changes with doping and alloying. A doped cell is one arrangement in one shape of cell, either of which can decide the sign of a change. Undoped SrTiO₃ is slightly ferroelectric here in r²SCAN+rVV10 and PBEsol, but not in the LDA, so a change that undoes this can raise its permittivity. The real crystal isn't polar even when cold, because of its ions' quantum motion, which is left out here."}], "members": [{"member": "Ba", "note": "By formal charges, its ions' shifts give a polarisation in µC/cm² of 18.1 in r²SCAN+rVV10, 18 in PBEsol and 15.1 in the LDA. Its own record lists a doubt.", "r²SCAN+rVV10": 18.4, "PBEsol": 17.8, "LDA": 17.7}, {"member": "Ca", "note": "By formal charges, its ions' shifts give a polarisation in µC/cm² of 16.9 in r²SCAN+rVV10, 17.1 in PBEsol and 14.3 in the LDA. Its own record lists a doubt.", "r²SCAN+rVV10": 11.6, "PBEsol": 10.1, "LDA": 11.4}, {"member": "Sr", "note": "By formal charges, its ions' shifts give a polarisation in µC/cm² of 20.2 in r²SCAN+rVV10, 20.9 in PBEsol and 17.9 in the LDA. Its own record lists a doubt.", "r²SCAN+rVV10": 9.2, "PBEsol": 8.2, "LDA": 10.1}], "agreement": {"margin": 0.4, "all methods": {"on_each_member's_sign": {"agree": 3, "disagree": 0}, "on_each_pair's_order": {"agree": 3, "disagree": 0}}, "PBEsol against r²SCAN+rVV10": {"on_each_member's_sign": {"agree": 3, "disagree": 0}, "on_each_pair's_order": {"agree": 3, "disagree": 0}, "mean_difference": -1.03, "mean_absolute_difference_as_percent_of_the_mean_size": 7.9, "mean_absolute_difference_in_changes_between_members_as_percent_of_their_mean_size": 9.8}, "LDA against r²SCAN+rVV10": {"on_each_member's_sign": {"agree": 3, "disagree": 0}, "on_each_pair's_order": {"agree": 3, "disagree": 0}, "mean_difference": 0.0, "mean_absolute_difference_as_percent_of_the_mean_size": 4.6, "mean_absolute_difference_in_changes_between_members_as_percent_of_their_mean_size": 17.4}}}, {"quantity": "the permittivity between fields of ±1 MV/cm along the most polarisable axis", "methods_and_checks": ["DFT in VASP at 0 K, in small ordered cells, from structures that the learned potential PET-MAD proposed. Each functional has its own relaxations. Of the checks against measurements that bear on such cells, r²SCAN+rVV10 passed none and missed 1, as the members' records say. A doped cell is one arrangement in one shape of cell, either of which can decide the sign of a change."], "members": [{"member": "Ba", "note": "The field switches it in the LDA. Its own record lists a doubt.", "r²SCAN+rVV10": 76.9, "PBEsol": 84.6, "LDA": 129.0}, {"member": "Ca", "note": "The field switches it in r²SCAN+rVV10 and PBEsol. Its own record lists a doubt.", "r²SCAN+rVV10": 152.0, "PBEsol": 174.0, "LDA": 134.0}, {"member": "Sr", "note": "Its own record lists a doubt.", "r²SCAN+rVV10": 103.0, "PBEsol": 110.0, "LDA": 90.9}], "agreement": {"margin": 4.0, "all methods": {"on_each_member's_sign": {"agree": 3, "disagree": 0}, "on_each_pair's_order": {"agree": 2, "disagree": 1}}, "PBEsol against r²SCAN+rVV10": {"on_each_member's_sign": {"agree": 3, "disagree": 0}, "on_each_pair's_order": {"agree": 3, "disagree": 0}, "mean_difference": 12.2, "mean_absolute_difference_as_percent_of_the_mean_size": 11.1, "mean_absolute_difference_in_changes_between_members_as_percent_of_their_mean_size": 20.0}, "LDA against r²SCAN+rVV10": {"on_each_member's_sign": {"agree": 3, "disagree": 0}, "on_each_pair's_order": {"agree": 2, "disagree": 1}, "mean_difference": 7.33, "mean_absolute_difference_as_percent_of_the_mean_size": 24.8, "mean_absolute_difference_in_changes_between_members_as_percent_of_their_mean_size": 93.3}}}, {"quantity": "the gap, in eV", "methods_and_checks": ["DFT in VASP at 0 K, in small ordered cells, from structures that the learned potential PET-MAD proposed. Each functional has its own relaxations, but for the hybrids and any G₀W₀, which are on the r²SCAN+rVV10 structures. Of the checks against measurements that bear on such cells, HSE06 passed 1 and missed none, as the members' records say. A doped cell is one arrangement in one shape of cell, either of which can decide the sign of a change."], "members": [{"member": "Ba", "note": "Its own record lists a doubt.", "r²SCAN+rVV10": 2.58, "PBEsol": 2.19, "LDA": 2.09, "HSE06": 3.72, "dielectric-dependent hybrid": 3.82}, {"member": "Ca", "note": "Its own record lists a doubt.", "r²SCAN+rVV10": 2.86, "PBEsol": 2.48, "LDA": 2.47, "HSE06": 4.04, "dielectric-dependent hybrid": 4.05}, {"member": "Sr", "note": "Its own record lists a doubt.", "r²SCAN+rVV10": 2.44, "PBEsol": 2.05, "LDA": 2.03, "HSE06": 3.58, "dielectric-dependent hybrid": 3.63}], "agreement": {"margin": 0.02, "all methods": {"on_each_member's_sign": {"agree": 3, "disagree": 0}, "on_each_pair's_order": {"agree": 3, "disagree": 0}}, "PBEsol against r²SCAN+rVV10": {"on_each_member's_sign": {"agree": 3, "disagree": 0}, "on_each_pair's_order": {"agree": 3, "disagree": 0}, "mean_difference": -0.387, "mean_absolute_difference_as_percent_of_the_mean_size": 14.7, "mean_absolute_difference_in_changes_between_members_as_percent_of_their_mean_size": 2.4}, "LDA against r²SCAN+rVV10": {"on_each_member's_sign": {"agree": 3, "disagree": 0}, "on_each_pair's_order": {"agree": 3, "disagree": 0}, "mean_difference": -0.43, "mean_absolute_difference_as_percent_of_the_mean_size": 16.4, "mean_absolute_difference_in_changes_between_members_as_percent_of_their_mean_size": 23.8}, "HSE06 against r²SCAN+rVV10": {"on_each_member's_sign": {"agree": 3, "disagree": 0}, "on_each_pair's_order": {"agree": 3, "disagree": 0}, "mean_difference": 1.15, "mean_absolute_difference_as_percent_of_the_mean_size": 43.9, "mean_absolute_difference_in_changes_between_members_as_percent_of_their_mean_size": 9.5}, "dielectric-dependent hybrid against r²SCAN+rVV10": {"on_each_member's_sign": {"agree": 3, "disagree": 0}, "on_each_pair's_order": {"agree": 3, "disagree": 0}, "mean_difference": 1.21, "mean_absolute_difference_as_percent_of_the_mean_size": 45.9, "mean_absolute_difference_in_changes_between_members_as_percent_of_their_mean_size": 11.9}}}]}